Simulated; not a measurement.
{"formula": "Cu2ZnZrS4", "space_group": "I-42m", "property": "second-order optical susceptibility", "method": {"name": "r²SCAN perturbation theory to third order, for the electrons at low frequency with the ions held", "program": "The DFT code, with our own scripts for the figures over directions", "known_error": "In our tests on CdTe, ZnGeP₂, GaAs and ZnO, whose gaps in r²SCAN are under 1.5 eV, the largest entries were 1.2, 1.2, 1.35 and 3.2 times those measured with infrared light (ZnO's by Zu et al., arXiv:2304.14532), and a smaller entry was far rougher."}, "notes": ["The response has local fields but no excitons, and keeps r²SCAN's own gap, which is about 1.3 eV on its k-mesh, though a mesh can miss the band edges.", "d is half of χ⁽²⁾, in Voigt's notation with x, y and z along a, b and c. Symmetry, and Kleinman's at low frequency, gives the entries that aren't listed, and all change sign in the inverted crystal.", "A powder's d is Kurtz and Perry's root mean square over orientations, which ignores phase matching. The largest d is a size, without its sign.", "Miller's ratio is the powder's d over the cube of the mean linear susceptibility.", "Copper's filled 3d levels lie too high in r²SCAN, which often makes the gap far too narrow, so the electrons' response may be several times too large.", "A direction in square brackets is a lattice vector's.", "The remaining notes are on the crystal's structure and ground state.", "r²SCAN puts Cu's and Ag's filled d levels too high, so such a compound's gap is typically 0.6 to 1.1 eV too narrow, and can close."], "structure": {"cell": {"a": 5.475, "c": 10.6}, "sites": [["Cu", "4d", 0, 0.5, 0.25], ["Zn", "2a", 0, 0, 0], ["Zr", "2b", 0, 0, 0.5], ["S", "8i", 0.2421, 0.2421, 0.1317]], "relaxed_in": "r²SCAN", "starting_structure": "a calculated one from the Alexandria database"}, "values": {"powder_d_pm_per_V": 32.6, "largest_d_with_pump_and_harmonic_polarised_alike_pm_per_V": 44.5, "light_polarised_for_that_d": "along [221]", "d_pm_per_V": {"d14": 38.5}, "refractive_indices_for_light_polarised": {"across c": 2.82, "along c": 2.92}, "miller_ratio_pm_per_V": 0.089}, "ground_state": {"method": "r²SCAN", "program": "dft", "energy_above_hull_meV_per_atom": 68, "magnetic_order": "none"}, "run_times": {"this_property": ["r²SCAN DFPT Raman tensors and χ⁽²⁾ with their ground state (8 atoms, 5×5×5 k-mesh, further k-points of its own for the field's response): 46 s on 16 vCPUs (Intel Xeon)."]}}